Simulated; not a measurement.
{"formula": "VI2·2H2O", "space_group": "P-1", "property": "magnetic ground state among collinear orders", "method": {"name": "r²SCAN+U+rVV10 (U = 1 eV on V)", "program": "dft", "known_error": "On oxides and halides with a U in our tests, it told rightly whether a magnet has a net moment or is an antiferromagnet in 158 of 184, missed measured ordered moments by 0.3 μB on average, and gave an order to 10 of 11 that really have none. Its competing phases and elements may have used any of our builds. Put on one zero, their energies agreed within 0.13 meV per atom in nine of ten, but about one magnetic run in fifty ended in another state."}, "notes": ["The moments are spins alone, and a site's is that within a sphere whose radius is about 0.4 of its atom's shortest bond.", "The values with spin–orbit coupling rest on a further run, with no atom moved and the spins started along c. All the others leave it out.", "In our tests on oxides, the gap in r²SCAN with a U missed measured ones by 0.5 eV on average, and was about as often too wide as too narrow."], "caution": "Some of these results are doubtful; see the notes after them.", "values": {"magnetic_order": "antiferromagnetic", "kind_of_order_is_decided_in_this_method": false, "net_moment_μB_per_formula_unit": 0.0, "site_moments_μB": {"V": [2.26, -2.26]}, "with_spin_orbit": {"sizes_of_spin_moments_μB": {"V": 2.26}}, "without_it_on_the_same_k_points": {"sizes_of_spin_moments_μB": {"V": 2.26}}, "list_of_orders_from_another_structure_or_filling": [{"order": "spins opposed in none of the V–V pairs at 4.13 Å and all at 6.24 Å", "energy_meV_per_magnetic_atom": -0.2}, {"order": "the ground state's order (spins opposed in none of the V–V pairs at 4.13 Å and half at 6.24 Å)", "energy_meV_per_magnetic_atom": -0.1}, {"order": "parallel spins", "energy_meV_per_magnetic_atom": 0}, {"order": "spins opposed in all of the V–V pairs at 4.13 Å and none at 6.24 Å", "energy_meV_per_magnetic_atom": 4.0}]}, "structure": {"cell": {"a": 4.129, "b": 5.853, "c": 6.612, "alpha": 99.36, "beta": 104.59, "gamma": 93.05}, "sites": [["V", "1a", 0, 0, 0], ["O", "2i", 0.0608, 0.7183, 0.1685], ["H", "2i", 0.1221, 0.4015, 0.8502], ["H", "2i", 0.1687, 0.7521, 0.3206], ["I", "2i", 0.3781, 0.7732, 0.7278]], "relaxed_in": "r²SCAN+U+rVV10 (U = 1 eV on V)", "starting_structure": "a calculated one from the Alexandria database"}, "ground_state": {"method": "r²SCAN+U+rVV10", "program": "dft", "energy_above_hull_meV_per_atom": 0}, "notes_on_the_results": {"notes": ["By their coarse meshes of k-points, the list's energies can be several meV off.", "The runs in the list of orders had another structure, spin state or filling of the orbitals than the ground state, so their energies don't measure the coupling of its spins.", "The crystal's relaxation began in space group C2/m with 9 atoms in the primitive cell, and didn't keep that symmetry.", "The magnetic order is undecided, since the lowest states are too close to rank with confidence. One of them has a net moment of 3.0 μB per formula unit, and the values are for another. Spins are parallel out to 4.13 Å, and opposed in all of the V–V pairs at 5.85 Å and in none at 6.61 Å. The spins form alternating (010) layers, 5.7 Å apart.", "This is the lowest state found from 18 collinear starts. The list's distances and energies, per V, are from rougher runs with fewer k-points, on one structure from earlier in the search, far from the final one. With the two compared states relaxed and with the full k-points, this state lies 0.3 meV per V below parallel spins. The order that is lowest in the list ends 38 meV per V above this one. It seems to lack the change of structure that this one has. So that difference may be no coupling of the spins, and the pattern of the opposed spins is in doubt. The gap depends on the order: in r²SCAN+U+rVV10 and on the same k-points, another state, with a net moment of 3.0 μB per formula unit, has a gap that is 0.11 eV narrower. In the rougher runs, an opposed order at −0.1 meV per V has a gap in r²SCAN+U+rVV10 that is 0.19 eV wider than parallel spins'. The list leaves out further states, from +4.5 up.", "Parallel spins gain 38 meV per V by a distortion that changes the crystal's symmetry, to which an opposed order led, and the comparison allows for that."]}}